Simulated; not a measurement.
{"material": "amorphous Ge₃₃Te₃₉Se₂₈", "family": "infrared chalcogenide glasses", "design": {"base": "Ge", "second": "Te", "second_percent": 39, "third": "Se", "third_percent": 28, "fourth": null, "fourth_percent": 0}, "nominal_atomic_percent": {"Ge": 33.0, "Se": 28.0, "Te": 39.0}, "method": "One cell of this glass, which learned potentials quenched from the melt and DFT then relaxed. One cell's values scatter about the glass's. The melts were cooled under a load, which was chosen to bring six trial glasses near their measured densities. So fast a quench leaves more disorder than a real glass has, and the composition may really crystallise or unmix. VASP then calculated the cells in r²SCAN+rVV10 at one k-point, without spin. A cell counts as relaxed if no force is over 0.15 eV/Å. A learned potential proposes how the ions follow a strain or a field, and directions in which it slides are pinned. That can leave one cell's modulus a fifth too high. The moduli are Voigt's averages, an upper bound. Neighbours are counted within 0.4 Å of the sum of their covalent radii but not across four-membered rings, and their means are over the atoms. The mean bond length averages each kind of bond's median. The formation energy is from the elements' crystals and molecules, whose runs had their own cutoff and k-meshes, with no correction. The electrons' responses are plain r²SCAN's. The spectrum is of independent electrons on a finer mesh, with the empty bands raised by HSE06's shift. Tauc's line is fitted where α is 100,000 to 400,000 per cm. The index is at 1550 nm, from that spectrum alone. The index leaves out the defects' absorption, below the Tauc gap or under 0.25 eV in r²SCAN. A nearly gapless cell's index can be a fifth from the others'.", "check_against_measurements": {"summary": "Against measurements on chalcogenide films and glasses, this method's mean error, and its root-mean-square error in a change, were: density 3% low and 4% (32 cases, and 1 with no value); Young's modulus 14% low and 20% (32 cases); index 7% high and 11% (18 cases); dielectric constant κ 4% high and 24% (8 cases, and 2 with no value); Tauc gap 22% low and 29% (27 cases). Over amorphous materials of all sorts, they were 1% high and 2% for 50 bond lengths, and 1% high and 13% for 53 coordination numbers. Between like materials the Tauc gap did no better than predicting no change. There were too few cases to judge dielectric constant κ. No formation energy or thermal conductivity was compared.", "properties": {"density": {"bar": "met", "least_change_taken_as_resolved": "10%"}, "Young's modulus": {"bar": "missed, with an error in a change of 20%, against a bar of 13% and 44% for predicting no change", "least_change_taken_as_resolved": "22%"}, "refractive index": {"bar": "missed, with an error in a change of 11%, against a bar of 3.5% and 22% for predicting no change", "least_change_taken_as_resolved": "13%"}, "mean bond length": {"bar": "missed, with an error in a change of 2.7% among films, against a bar of 2% and 22% for predicting no change", "least_change_taken_as_resolved": "4%"}, "mean coordination number": {"bar": "missed, with an error in a change of 13% (15% among films), against a bar of 10% and 69% for predicting no change", "least_change_taken_as_resolved": "17%"}}, "failed": {"Tauc gap, between like materials": "an error in a change of 29%, against a bar of 9% and 24% for predicting no change"}}, "atoms_in_the_cell": {"Ge": 33, "Se": 28, "Te": 39}, "density_g_per_cm3": 5.088, "youngs_modulus_gpa": 23.548, "mean_coordination": 2.64, "mean_bond_length_angstrom": 2.547, "formation_energy_ev_per_atom": -0.048, "bulk_modulus_gpa": 17.799, "shear_modulus_gpa": 9.202, "failures": [], "structure_from_the_learned_potential": {"cubic_cell_side_angstrom": 14.59, "positions_angstrom": {"Ge": [[7.489, 10.445, 2.088], [10.851, 0.268, 10.271], [13.308, 12.729, 13.936], [9.176, 3.001, 2.316], [3.951, 4.359, 6.26], [12.798, 2.282, 1.245], [3.194, 13.595, 12.859], [9.249, 2.999, 13.336], [12.752, 6.067, 4.844], [5.547, 2.421, 14.252], [8.142, 11.158, 8.582], [13.789, 9.469, 10.543], [2.188, 6.85, 8.64], [5.41, 1.167, 4.762], [3.609, 8.893, 2.402], [1.792, 10.513, 9.087], [10.693, 11.496, 2.401], [4.837, 13.438, 1.597], [11.245, 5.428, 8.991], [0.658, 0.918, 13.945], [12.642, 14.546, 2.271], [3.365, 12.011, 3.148], [10.72, 4.902, 14.125], [8.184, 12.49, 11.778], [10.209, 7.805, 2.089], [9.104, 9.855, 5.317], [6.161, 11.944, 14.486], [10.911, 3.725, 5.639], [3.124, 5.516, 13.658], [5.551, 7.942, 7.991], [6.81, 5.642, 0.677], [2.861, 13.591, 6.857], [14.444, 5.661, 0.95]], "Se": [[0.84, 13.476, 12.393], [7.404, 4.375, 2.82], [10.153, 3.558, 7.877], [11.318, 4.171, 1.85], [5.011, 10.339, 3.762], [4.268, 4.287, 0.78], [8.807, 11.926, 3.839], [3.445, 0.357, 0.268], [7.213, 13.894, 13.381], [10.97, 13.384, 0.982], [2.422, 8.883, 7.432], [9.849, 9.987, 0.783], [8.965, 1.465, 0.541], [9.261, 6.754, 14.582], [7.171, 12.999, 9.69], [6.375, 0.347, 2.725], [5.079, 13.773, 6.031], [0.083, 13.711, 1.293], [2.016, 10.553, 1.755], [8.367, 9.261, 10.01], [13.256, 3.761, 5.254], [7.044, 2.335, 6.117], [7.2, 4.207, 13.106], [7.563, 6.459, 7.616], [4.197, 6.195, 9.697], [1.629, 7.032, 0.113], [4.179, 11.507, 13.054], [10.363, 5.881, 4.787]], "Te": [[5.346, 8.384, 0.476], [7.431, 5.281, 9.855], [13.337, 1.027, 10.256], [12.545, 1.474, 13.391], [1.54, 4.936, 6.979], [1.566, 12.255, 5.054], [12.349, 13.588, 4.681], [5.337, 2.94, 7.929], [1.718, 1.269, 7.476], [12.826, 11.006, 3.79], [6.746, 10.427, 6.541], [13.795, 7.354, 2.834], [7.847, 8.109, 3.463], [2.659, 7.06, 4.046], [4.611, 7.323, 12.457], [10.482, 11.806, 7.537], [11.26, 7.884, 8.058], [3.984, 0.314, 10.688], [13.896, 11.211, 8.604], [10.786, 12.628, 11.557], [9.83, 6.082, 11.076], [3.727, 12.199, 8.944], [1.589, 9.755, 11.572], [11.946, 9.387, 12.405], [1.789, 3.82, 12.161], [7.626, 10.019, 12.398], [13.081, 5.578, 13.318], [13.552, 7.832, 6.584], [10.201, 14.548, 7.734], [13.675, 9.999, 14.435], [9.887, 1.632, 4.413], [0.567, 3.286, 1.788], [3.599, 2.899, 4.133], [9.001, 1.962, 10.966], [5.114, 6.606, 5.475], [4.401, 2.827, 11.757], [0.191, 6.904, 10.427], [13.569, 4.471, 9.563], [13.664, 0.429, 7.487]]}}, "structure_relaxed_by_dft": {"cubic_cell_side_angstrom": 14.625, "positions_angstrom": {"Ge": [[7.171, 10.35, 2.038], [10.753, 0.293, 10.32], [13.305, 12.883, 14.111], [9.325, 3.003, 2.306], [4.044, 4.475, 6.219], [12.762, 2.15, 1.341], [3.134, 13.672, 12.862], [9.287, 3.126, 13.377], [12.887, 6.032, 4.812], [5.672, 2.553, 14.351], [8.12, 11.161, 8.661], [13.744, 9.5, 10.737], [2.166, 6.872, 8.734], [5.398, 1.195, 4.715], [3.668, 8.889, 2.322], [1.731, 10.549, 9.365], [10.449, 11.555, 2.427], [4.86, 13.438, 1.539], [11.443, 5.287, 8.974], [0.695, 1.011, 14.09], [12.968, 14.5, 2.844], [3.393, 12.044, 3.084], [10.796, 4.961, 14.192], [8.19, 12.464, 11.854], [10.344, 8.199, 1.835], [9.085, 9.971, 5.29], [6.114, 11.96, 14.424], [11.021, 3.685, 5.628], [3.144, 5.546, 13.603], [6.028, 7.964, 8.04], [6.953, 5.823, 0.783], [2.67, 13.727, 6.79], [14.58, 5.591, 0.932]], "Se": [[0.786, 13.657, 12.432], [7.472, 4.265, 2.774], [10.228, 3.508, 7.851], [11.374, 4.283, 1.835], [4.995, 10.334, 3.784], [4.354, 4.45, 0.724], [8.539, 11.983, 3.838], [3.511, 0.377, 0.229], [7.217, 13.917, 13.41], [11.177, 13.545, 1.383], [2.732, 8.981, 7.829], [9.615, 10.281, 0.587], [9.151, 1.501, 0.483], [9.353, 6.846, 14.518], [7.138, 12.997, 9.773], [6.368, 0.324, 2.691], [4.954, 13.918, 6.078], [0.191, 13.685, 1.35], [2.022, 10.532, 1.744], [8.649, 9.354, 10.112], [13.385, 3.742, 5.344], [7.075, 2.359, 6.036], [7.246, 4.389, 13.243], [7.89, 6.428, 7.451], [3.975, 5.78, 9.819], [1.641, 7.044, 0.033], [4.083, 11.565, 13.057], [10.488, 5.865, 4.804]], "Te": [[5.249, 8.458, 0.31], [7.598, 5.392, 9.754], [13.225, 1.151, 10.199], [12.716, 1.52, 13.311], [1.61, 5.081, 6.897], [1.485, 12.444, 4.859], [12.661, 12.797, 4.913], [5.4, 2.989, 7.855], [1.443, 1.305, 7.398], [12.16, 10.224, 3.832], [6.635, 10.372, 6.671], [14.028, 7.271, 2.827], [8.051, 8.109, 3.384], [2.725, 7.111, 4.066], [4.477, 7.15, 12.002], [10.381, 11.844, 7.491], [11.422, 7.758, 8.051], [3.947, 0.305, 10.658], [13.88, 11.062, 8.66], [10.813, 12.676, 11.625], [9.988, 6.14, 10.972], [3.588, 12.32, 8.912], [1.359, 10.029, 11.947], [11.824, 9.418, 12.519], [1.841, 3.658, 12.337], [7.442, 10.0, 12.361], [13.112, 5.746, 13.405], [13.681, 7.856, 6.51], [10.093, 14.586, 7.764], [13.64, 10.019, 14.478], [10.036, 1.59, 4.392], [0.563, 3.249, 1.796], [3.606, 2.983, 4.125], [8.936, 2.043, 11.05], [5.221, 6.726, 5.441], [4.453, 2.805, 11.822], [0.184, 6.92, 10.481], [13.702, 4.316, 9.791], [13.373, 0.51, 7.266]]}}, "run_times": ["melt and quench on a learned NEP in LAMMPS, and an anneal on PET-MAD-S 1.6, 6 runs (100 atoms): 1,094 to 1,118 s each on 4 vCPUs (AMD EPYC).", "r²SCAN+rVV10 relaxation in VASP, 6 runs (100 atoms): 596 to 2,468 s each on 16 vCPUs (AMD EPYC, Intel Xeon).", "r²SCAN response to a field in VASP, 4 runs (100 atoms): 1,663 to 2,932 s each on 16 vCPUs (AMD EPYC, Intel Xeon).", "r²SCAN+rVV10 force constants in VASP, 4 runs (100 atoms): 539 to 876 s each on 16 vCPUs (AMD EPYC, Intel Xeon).", "r²SCAN+rVV10 elastic constants in VASP, 6 runs (100 atoms): 649 to 1,401 s each on 16 vCPUs (AMD EPYC, Intel Xeon).", "HSE06 levels in VASP, 4 runs (100 atoms): 177 to 285 s each on 16 vCPUs (AMD EPYC, Intel Xeon).", "r²SCAN optical spectrum in VASP, 4 runs (100 atoms): 636 to 922 s each on 16 vCPUs (AMD EPYC)."]}